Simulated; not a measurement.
{"formula": "CsPbInF6", "space_group": "Imma", "property": "refractive index and optical absorption", "method": {"name": "r²SCAN by independent particles, moved to HSE06's gap, without excitons, local fields, phonons or spin–orbit coupling", "program": "dft", "known_error": "In our tests on 54 crystals with direct gaps over 1.2 eV, it missed the refractive index measured below the gap by 3% on average, while Abbe numbers were about a quarter too high, and absorption near the edge was often only half the measured."}, "notes": ["If p, d or f levels of Pb form a band edge, spin–orbit coupling mixes them, which can brighten a weak or forbidden transition, though not one that parity forbids, and can shrink the spread between polarisations.", "The onsets share the error of HSE06's gap. In our tests on ten halides of Tl or Pb, HSE06 without spin–orbit coupling missed the measured gap by 0.3 eV on average, either way.", "In our tests on five halides of Tl or Pb, HSE06's gap with the coupling was 0.4 to 1.0 eV narrower than the measured one.", "Coordinates of k are in the reciprocal axes of the conventional cell.", "The remaining notes are on the crystal's structure and ground state.", "Without spin–orbit coupling, the gap in r²SCAN of a halide of Tl or Pb is typically about 10% too narrow.", "With spin–orbit coupling a gap in r²SCAN is usually too narrow, so it needn't be nearer the real one than the gap without."], "caution": "Some of these results are doubtful; see the notes after them.", "values": {"refractive_index_at_long_wavelengths": 1.57, "electronic_permittivity": 2.46, "refractive_index_at_589_nm": 1.58, "refractive_index_at_589_nm_by_polarisation": {"along a": 1.58, "along b": 1.6, "along c": 1.58}, "birefringence_at_long_wavelengths": 0.017, "birefringence_at_589_nm": 0.019, "abbe_number": 47, "onset_of_direct_absorption_at_1_per_μm_eV": 5.84, "onset_above_band_gap_eV": 0.77, "onset_of_direct_absorption_at_10_per_μm_eV": 6.13, "direct_absorption_at_589_nm_per_μm": 0, "efficiency_of_an_ideal_solar_cell_0.5_μm_thick_by_direct_absorption_percent": 0.0}, "structure": {"cell": {"a": 7.969, "b": 8.142, "c": 10.852}, "sites": [["Cs", "4e", 0, 0.25, 0.5991], ["Pb", "4a", 0, 0, 0], ["In", "4c", 0.25, 0.25, 0.25], ["F", "4e", 0, 0.25, 0.1873], ["F", "4e", 0, 0.25, 0.8842], ["F", "16j", 0.2244, 0.0724, 0.3834]], "relaxed_in": "r²SCAN", "starting_structure": "a calculated one from the Alexandria database"}, "ground_state": {"method": "r²SCAN", "program": "dft", "energy_above_hull_meV_per_atom": 37, "magnetic_order": "none"}, "notes_on_the_results": {"notes": ["Every transition is moved up by 0.94 eV, which makes the least direct gap 5.11 eV, as in HSE06. The band gap in HSE06 is 5.07 eV, and without phonons nothing is absorbed between the two.", "The transition across r²SCAN's least direct gap, at the zone-boundary point k = (0, 0, 1), is weak: its Kane energy 2|p|²/m is 0.04 eV, as a mean over polarisations (0.00 along a, 0.11 along b and 0.00 along c). The first transition at that point whose mean Kane energy is 1 eV or more lies 1.48 eV higher.", "Direct absorption that is under 1 per μm, but can still matter in a thick piece, begins at the least direct gap of 5.11 eV.", "Some polarisation reaches 1 per μm at 5.58 eV, and at 6.03 eV all of them do, a spread of 0.45 eV. By axis, it is first reached at 6.03 eV along a, 5.58 eV along b and 5.84 eV along c.", "Up to 12 eV, the mean ε₂, smoothed by 0.1 eV, has peaks of 0.64 at 6.2 eV, 1.4 at 6.7 eV, 2.5 at 7.7 eV and 2.1 at 8.8 eV.", "Spin–orbit coupling, which is left out, narrows the least direct gap by 0.22 eV, and may move the onsets by as much."]}, "run_times": {"this_property": ["HSE06 single point with band energies (18 atoms, 16 k-points, bands at 3 k-points): 28 s on 16 vCPUs (Intel Xeon).", "r²SCAN single point with independent-particle optics (18 atoms, 48 k-points, 147 bands, k·p interpolation between the k-points): 79 s on 4 vCPUs (Intel Xeon).", "r²SCAN single point with independent-particle optics (18 atoms, 48 k-points, 1 k-point for the optics, 37 empty bands): 25 s on 4 vCPUs (Intel Xeon).", "Together these used 14 vCPU-minutes."]}}